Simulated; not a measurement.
{"material": "Nb on AlGaN₂(000-1)", "family": "contacts to nitride semiconductors", "design": {"semiconductor": "AlGaN2", "face": "(000-1)", "contact": "Nb"}, "name": "Nb on AlGaN₂(000-1)", "semiconductor": "AlGaN2", "semiconductor_face": "(000-1)", "contact": "Nb", "contact_structure": "bcc", "contact_space_group": "Im-3m", "spin": "none, so any magnetic order is left out", "terminating_element": null, "segregated_element": null, "method": "Periodic cells of alternating semiconductor and contact, each with two interfaces and its own orientation of the contact, which takes the strain. The learned potential PET-MAD chose each cell's endings and arrangement. Our DFT code then relaxed all but the semiconductor's middle in r²SCAN (PAW, 480 eV). A barrier joins r²SCAN's Fermi level to the bulk's HSE06 band edges through the electrostatic potential in that middle, with spin–orbit coupling in the valence edge. It is the named face's, and the interface energy is the mean of that face's and the opposite one's. The interface energy is against the bulk semiconductor and the strained contact, whose strain energy is the learned potential's, at the chemical potentials given, which are in the middle of any range that is left free, and against the pure element for any added atoms. That with no reservoir has each cell at the potentials that favour it least, of those that the two crystals allow with the difference between the two mixed elements held as given. A relaxation has settled once its forces are under 0.12 eV/Å and the next step promises under 0.03 eV, or once they are under 0.35 eV/Å and two steps have gained under 0.03 eV.", "check_against_measurements": {"summary": "This method failed its comparison with measurements on such contacts. Against published electron barriers of 13 contacts on GaN and AlN, it was 1.16 eV off (root mean square), though studies of n-type and p-type layers differ by more than that among themselves. Within one study, the difference between two contacts was 1.00 eV off, which is worse than the 0.42 eV of predicting none. AlGaN₂, BN, most compounds and interface energies are unchecked. That comparison came before the search was made to favour stoichiometric faces, and a rerun of most of its cases was still worse than predicting none. The calculated gaps of GaN and AlN are 3.15 and 5.61 eV, against a measured 3.43 (Liu et al., MRS Proceedings) and 6.02 (Physical Review B 82, 075208, 2010). So these values are this method's, and aren't known to be a real contact's.", "properties": {}}, "notes": ["across this face the ordered alloy is a stack of pure planes, and each face is tried with only three of its four endings, so which parent compound's layer the contact meets, and a surplus of up to a plane, needn't be a preference", "on this polar face the barrier is rough, as the potential's slope in the semiconductor's middle is followed in a straight line to the face", "every interface is clean and at 0 K; the search lets the outer 3 to 4 Å of each crystal mix, which for a reactive metal can take up most or all of the contact, as that may be only 11 Å thick", "the search is short and can miss the lowest arrangement, and the barriers have no image lowering or band bending", "the k-mesh is shifted to leave out the zone's centre, so states at a band's very edge aren't sampled; a negative barrier means that the Fermi level lies in the band, and its size is rough", "VASP supplied the band edges' small steps from the k-mesh to the true extrema, and the spin–orbit shift", "the two mixed elements' chemical potentials differ as the energies of formation of AlN and GaN do, or as nearly as the contact allows", "in choosing the cells, any more or less N than a stoichiometric face has was priced at whichever end of the semiconductor's range of chemical potentials favours it least", "AlGaN₂ is an ordered crystal, which stands for the alloy with equal parts", "the search could add or remove outer atoms, so the element that meets the contact needn't be the one that usually ends this face"], "caution": "Some of these results are doubtful; see the notes after them.", "electron_barrier_eV": 1.62, "hole_barrier_eV": 2.56, "hse06_band_gap_eV": 4.18, "interface_energy_J_per_m2": -0.53, "interface_energy_with_no_reservoir_J_per_m2": 0.23, "values_are": "means over the cells", "cells_without_a_result": 0, "barrier_standard_error_eV": 0.16, "barrier_standard_error_is": "from the 0.27 eV by which such a contact's cells usually scatter", "chemical_potentials_against_the_elements_eV": {"Al": -2.6, "Ga": -0.65, "N": -0.65, "Nb": 0.0}, "cells": [{"contact_face": "(110)", "contact_strains_percent": [2.1, -4.8], "area_angstrom2": 60.0, "formula": "Al28Ga28N65Nb46", "electron_barrier_eV": 1.5, "hole_barrier_eV": 2.68, "interface_energy_J_per_m2": -0.7, "rough_electron_barrier_at_the_opposite_face_eV": 1.58, "k_mesh": [6, 2, 1], "largest_force_eV_per_angstrom": 0.088, "relaxation_settled": true, "thickest_mixed_layer_angstrom": 1.0, "contact_atoms": 46, "contact_atoms_over_3.6_angstrom_from_the_semiconductors": 23, "structure_from_the_learned_potential": {"lattice_angstrom": [[4.718, 2.724, 0.0], [-7.864, 8.172, 0.0], [-3.221, 1.173, 35.669]], "species": ["Nb", "Nb", "Nb", "Nb", "Nb", "Nb", "Nb", "Nb", "Nb", "Nb", "Nb", "Nb", "Nb", "Nb", "Nb", "N", "N", "N", "N", "N", "N", "N", "Ga", "Ga", "Ga", "Ga", "Ga", "Ga", "Ga", "N", "N", "N", "N", "N", "N", "N", "Al", "Al", "Al", "Al", "Al", "Al", "Al", "N", "N", "N", "N", "N", "N", "N", "Ga", "Ga", "Ga", "Ga", "Ga", "Ga", "Ga", "N", "N", "N", "N", "N", "N", "N", "Al", "Al", "Al", "Al", "Al", "Al", "Al", "N", "N", "N", "N", "N", "N", "N", "Ga", "Ga", "Ga", "Ga", "Ga", "Ga", "Ga", "N", "N", "N", "N", "N", "N", "N", "Al", "Al", "Al", "Al", "Al", "Al", "Al", "N", "N", "N", "N", "N", "N", "N", "Ga", "Ga", "Ga", "Ga", "Ga", "Ga", "Ga", "N", "N", "N", "N", "N", "N", "N", "Al", "Al", "Al", "Al", "Al", "Al", "Al", "N", "N", "N", "N", "N", "N", "N", "Nb", "Nb", "Nb", "Nb", "Nb", "Nb", "Nb", "N", "N", "Nb", "Nb", "Nb", "Nb", "Nb", "Nb", "Nb", "Nb", "Nb", "Nb", "Nb", "Nb", "Nb", "Nb", "Nb", "Nb", "Nb", "Nb", "Nb", "Nb", "Nb", "Nb", "Nb", "Nb"], "cartesian_positions_angstrom": [[0.729, 3.69, -13.424], [-2.696, 3.275, -13.412], [-1.328, 5.627, -13.34], [2.836, 1.714, -13.336], [-0.551, 1.378, -13.354], [-6.422, 7.459, -13.311], [-4.612, 5.308, -13.295], [-3.149, 7.744, -13.288], [-3.169, 10.784, -10.932], [-4.736, 8.103, -10.918], [-1.561, 8.157, -10.897], [-3.098, 5.482, -10.883], [1.6, 2.623, -10.916], [0.089, 5.489, -10.883], [-1.484, 2.711, -10.888], [3.099, 3.64, -9.923], [0.015, 3.666, -9.907], [-6.344, 9.044, -9.896], [-3.083, 3.656, -9.882], [-3.166, 9.029, -9.872], [-1.504, 6.343, -9.868], [-4.69, 6.316, -9.861], [3.138, 3.631, -7.946], [-6.302, 9.072, -7.932], [-3.151, 9.072, -7.917], [0.005, 3.638, -7.932], [-4.714, 6.352, -7.907], [-1.56, 6.358, -7.908], [-3.132, 3.639, -7.917], [1.571, 2.72, -7.295], [-1.564, 2.721, -7.289], [4.705, 2.722, -7.292], [-4.728, 8.171, -7.281], [0.014, 5.45, -7.278], [-1.574, 8.173, -7.273], [-3.136, 5.452, -7.271], [-4.722, 8.173, -5.374], [-3.14, 5.449, -5.367], [-1.573, 8.173, -5.368], [-1.568, 2.721, -5.378], [0.007, 5.446, -5.371], [-0.004, 0.0, -5.381], [1.573, 2.722, -5.383], [-6.296, 9.079, -4.82], [-4.717, 6.356, -4.817], [-3.149, 9.08, -4.819], [-3.14, 3.631, -4.818], [-1.568, 6.356, -4.816], [3.143, 3.629, -4.82], [0.002, 3.629, -4.82], [-6.291, 9.08, -2.846], [-4.718, 6.356, -2.846], [-3.145, 9.08, -2.846], [-3.145, 3.632, -2.846], [-1.573, 6.356, -2.846], [3.145, 3.632, -2.846], [0.0, 3.632, -2.846], [-4.718, 8.172, -2.178], [-3.145, 5.448, -2.178], [-1.573, 8.172, -2.178], [-1.573, 2.724, -2.178], [0.0, 5.448, -2.178], [0.0, 0.0, -2.178], [1.573, 2.724, -2.178], [-4.718, 8.172, -0.286], [-3.145, 5.448, -0.286], [-1.573, 8.172, -0.286], [-1.573, 2.724, -0.286], [0.0, 5.448, -0.286], [0.0, 0.0, -0.286], [1.573, 2.724, -0.286], [-6.291, 9.08, 0.286], [-4.718, 6.356, 0.286], [-3.145, 9.08, 0.286], [-3.145, 3.632, 0.286], [-1.573, 6.356, 0.286], [3.145, 3.632, 0.286], [0.0, 3.632, 0.286], [-6.291, 9.08, 2.252], [-4.718, 6.356, 2.252], [-3.145, 9.08, 2.252], [-3.145, 3.632, 2.252], [-1.573, 6.356, 2.252], [3.145, 3.632, 2.252], [0.0, 3.632, 2.252], [-4.718, 8.172, 2.919], [-3.145, 5.448, 2.919], [-1.573, 8.172, 2.919], [-1.573, 2.724, 2.919], [0.0, 5.448, 2.919], [0.0, 0.0, 2.919], [1.573, 2.724, 2.919], [-4.715, 8.172, 4.804], [-3.141, 5.447, 4.806], [-1.568, 8.171, 4.804], [-1.574, 2.726, 4.805], [0.001, 5.448, 4.804], [0.001, 0.001, 4.803], [1.57, 2.726, 4.803], [-6.29, 9.081, 5.386], [-4.712, 6.353, 5.391], [-3.14, 9.078, 5.388], [-3.148, 3.631, 5.403], [-1.569, 6.354, 5.4], [3.142, 3.634, 5.388], [-0.005, 3.634, 5.398], [3.133, 3.636, 7.334], [-6.293, 9.083, 7.332], [-4.704, 6.354, 7.339], [-0.012, 3.637, 7.348], [-1.561, 6.354, 7.351], [-3.136, 9.081, 7.334], [-3.152, 3.631, 7.358], [-4.715, 8.173, 8.005], [4.708, 2.73, 8.002], [1.56, 2.727, 8.018], [-1.559, 8.173, 8.026], [-3.132, 5.448, 8.044], [-1.582, 2.722, 8.039], [-0.001, 5.443, 8.068], [4.694, 2.737, 9.872], [-4.7, 8.18, 9.874], [1.542, 2.715, 9.888], [-3.11, 5.461, 9.916], [-1.601, 2.711, 9.911], [-1.535, 8.199, 9.897], [-0.009, 5.437, 9.952], [-3.129, 9.1, 10.431], [-6.296, 9.064, 10.429], [3.11, 3.611, 10.486], [-4.669, 6.379, 10.49], [-3.15, 3.638, 10.536], [-0.026, 3.6, 10.539], [-1.55, 6.389, 10.552], [-3.087, 9.144, 12.5], [-6.313, 9.012, 12.496], [2.989, 3.387, 12.586], [-4.547, 6.604, 12.588], [-0.109, 3.078, 12.594], [-3.116, 3.62, 12.65], [-1.433, 6.894, 12.612], [1.283, 4.427, 13.512], [-2.839, 5.553, 13.508], [-0.758, 4.987, 14.738], [-4.701, 9.074, 15.043], [-0.123, 0.546, 15.028], [-6.138, 6.705, 15.031], [-4.151, 4.735, 15.088], [-2.1, 2.519, 15.092], [1.278, 2.874, 15.142], [-2.818, 7.1, 15.147], [-1.086, 7.185, 17.472], [-2.416, 4.797, 17.416], [-3.036, 9.25, 17.505], [-4.418, 6.85, 17.494], [2.882, 3.13, 17.508], [-6.367, 8.902, 17.51], [0.892, 5.176, 17.422], [-0.443, 2.79, 17.487], [-2.754, 7.016, 19.88], [-4.125, 4.63, 19.847], [-4.711, 9.083, 19.941], [-6.096, 6.694, 19.921], [1.213, 2.969, 19.917], [-0.174, 0.574, 19.943], [-0.752, 4.989, 19.835], [-2.12, 2.628, 19.88]]}, "structure_relaxed_in_r2scan": {"lattice_angstrom": [[4.718, 2.724, 0.0], [-7.864, 8.172, 0.0], [-3.16, 1.188, 35.573]], "species": ["Nb", "Nb", "Nb", "Nb", "Nb", "Nb", "Nb", "Nb", "Nb", "Nb", "Nb", "Nb", "Nb", "Nb", "Nb", "N", "N", "N", "N", "N", "N", "N", "Ga", "Ga", "Ga", "Ga", "Ga", "Ga", "Ga", "N", "N", "N", "N", "N", "N", "N", "Al", "Al", "Al", "Al", "Al", "Al", "Al", "N", "N", "N", "N", "N", "N", "N", "Ga", "Ga", "Ga", "Ga", "Ga", "Ga", "Ga", "N", "N", "N", "N", "N", "N", "N", "Al", "Al", "Al", "Al", "Al", "Al", "Al", "N", "N", "N", "N", "N", "N", "N", "Ga", "Ga", "Ga", "Ga", "Ga", "Ga", "Ga", "N", "N", "N", "N", "N", "N", "N", "Al", "Al", "Al", "Al", "Al", "Al", "Al", "N", "N", "N", "N", "N", "N", "N", "Ga", "Ga", "Ga", "Ga", "Ga", "Ga", "Ga", "N", "N", "N", "N", "N", "N", "N", "Al", "Al", "Al", "Al", "Al", "Al", "Al", "N", "N", "N", "N", "N", "N", "N", "Nb", "Nb", "Nb", "Nb", "Nb", "Nb", "Nb", "N", "N", "Nb", "Nb", "Nb", "Nb", "Nb", "Nb", "Nb", "Nb", "Nb", "Nb", "Nb", "Nb", "Nb", "Nb", "Nb", "Nb", "Nb", "Nb", "Nb", "Nb", "Nb", "Nb", "Nb", "Nb"], "cartesian_positions_angstrom": [[0.729, 3.753, -13.356], [-2.676, 3.377, -13.407], [-1.291, 5.711, -13.355], [2.785, 1.695, -13.333], [-0.574, 1.37, -13.339], [-6.453, 7.444, -13.352], [-4.6, 5.379, -13.354], [-3.163, 7.767, -13.347], [-3.155, 10.728, -10.947], [-4.738, 8.032, -10.953], [-1.575, 8.098, -10.947], [-3.094, 5.44, -10.885], [1.624, 2.578, -10.903], [0.112, 5.429, -10.837], [-1.446, 2.643, -10.927], [3.128, 3.623, -9.902], [0.026, 3.643, -9.876], [-6.325, 9.015, -9.896], [-3.056, 3.627, -9.884], [-3.17, 8.998, -9.884], [-1.506, 6.306, -9.87], [-4.71, 6.274, -9.876], [3.139, 3.635, -7.948], [-6.302, 9.073, -7.944], [-3.154, 9.074, -7.943], [0.004, 3.639, -7.927], [-4.718, 6.354, -7.934], [-1.562, 6.362, -7.923], [-3.128, 3.64, -7.93], [1.573, 2.72, -7.283], [-1.565, 2.724, -7.274], [4.707, 2.721, -7.285], [-4.728, 8.171, -7.28], [0.014, 5.456, -7.271], [-1.576, 8.177, -7.274], [-3.138, 5.454, -7.272], [-4.721, 8.173, -5.384], [-3.143, 5.45, -5.378], [-1.574, 8.175, -5.38], [-1.57, 2.723, -5.38], [0.005, 5.451, -5.377], [-0.004, -0.0, -5.387], [1.573, 2.722, -5.385], [-6.294, 9.079, -4.81], [-4.718, 6.357, -4.808], [-3.148, 9.08, -4.81], [-3.141, 3.634, -4.806], [-1.57, 6.358, -4.807], [3.144, 3.632, -4.809], [0.002, 3.633, -4.809], [-6.291, 9.08, -2.846], [-4.718, 6.356, -2.846], [-3.145, 9.08, -2.846], [-3.145, 3.632, -2.846], [-1.573, 6.356, -2.846], [3.145, 3.632, -2.846], [0.0, 3.632, -2.846], [-4.718, 8.172, -2.178], [-3.145, 5.448, -2.178], [-1.573, 8.172, -2.178], [-1.573, 2.724, -2.178], [0.0, 5.448, -2.178], [0.0, 0.0, -2.178], [1.573, 2.724, -2.178], [-4.718, 8.172, -0.286], [-3.145, 5.448, -0.286], [-1.573, 8.172, -0.286], [-1.573, 2.724, -0.286], [0.0, 5.448, -0.286], [0.0, 0.0, -0.286], [1.573, 2.724, -0.286], [-6.291, 9.08, 0.286], [-4.718, 6.356, 0.286], [-3.145, 9.08, 0.286], [-3.145, 3.632, 0.286], [-1.573, 6.356, 0.286], [3.145, 3.632, 0.286], [0.0, 3.632, 0.286], [-6.291, 9.08, 2.252], [-4.718, 6.356, 2.252], [-3.145, 9.08, 2.252], [-3.145, 3.632, 2.252], [-1.573, 6.356, 2.252], [3.145, 3.632, 2.252], [0.0, 3.632, 2.252], [-4.718, 8.172, 2.919], [-3.145, 5.448, 2.919], [-1.573, 8.172, 2.919], [-1.573, 2.724, 2.919], [0.0, 5.448, 2.919], [0.0, 0.0, 2.919], [1.573, 2.724, 2.919], [-4.717, 8.171, 4.809], [-3.144, 5.444, 4.813], [-1.571, 8.168, 4.812], [-1.578, 2.725, 4.813], [-0.002, 5.446, 4.813], [-0.003, -0.0, 4.81], [1.567, 2.724, 4.811], [-6.292, 9.079, 5.38], [-4.714, 6.353, 5.385], [-3.143, 9.078, 5.381], [-3.152, 3.63, 5.4], [-1.572, 6.352, 5.396], [3.139, 3.633, 5.381], [-0.008, 3.632, 5.394], [3.127, 3.635, 7.338], [-6.296, 9.076, 7.336], [-4.702, 6.35, 7.342], [-0.02, 3.632, 7.358], [-1.564, 6.348, 7.36], [-3.141, 9.076, 7.338], [-3.158, 3.626, 7.367], [-4.716, 8.167, 7.99], [4.703, 2.726, 7.978], [1.556, 2.72, 7.997], [-1.559, 8.172, 7.999], [-3.135, 5.443, 8.035], [-1.588, 2.717, 8.026], [-0.005, 5.438, 8.058], [4.681, 2.731, 9.863], [-4.704, 8.176, 9.879], [1.526, 2.701, 9.885], [-3.114, 5.448, 9.933], [-1.626, 2.701, 9.927], [-1.541, 8.202, 9.884], [-0.005, 5.431, 9.97], [-3.131, 9.099, 10.398], [-6.307, 9.05, 10.4], [3.097, 3.596, 10.457], [-4.675, 6.369, 10.488], [-3.16, 3.635, 10.529], [-0.042, 3.584, 10.516], [-1.549, 6.396, 10.533], [-3.059, 9.159, 12.473], [-6.333, 8.974, 12.467], [2.944, 3.35, 12.558], [-4.456, 6.675, 12.582], [-0.122, 3.016, 12.57], [-3.004, 3.622, 12.719], [-1.39, 6.964, 12.583], [1.246, 4.384, 13.478], [-2.734, 5.606, 13.491], [-0.753, 5.0, 14.646], [-4.682, 9.085, 14.986], [-0.146, 0.517, 14.981], [-6.084, 6.749, 14.981], [-4.1, 4.762, 15.014], [-2.124, 2.498, 15.046], [1.267, 2.829, 15.097], [-2.778, 7.162, 15.098], [-1.047, 7.202, 17.396], [-2.409, 4.818, 17.36], [-3.002, 9.271, 17.424], [-4.377, 6.868, 17.429], [2.864, 3.14, 17.424], [-6.37, 8.908, 17.431], [0.886, 5.184, 17.367], [-0.455, 2.808, 17.418], [-2.713, 7.028, 19.78], [-4.104, 4.65, 19.767], [-4.688, 9.112, 19.833], [-6.05, 6.728, 19.822], [1.191, 3.009, 19.789], [-0.187, 0.597, 19.82], [-0.754, 5.025, 19.766], [-2.12, 2.663, 19.784]]}}, {"contact_face": "(110)", "contact_strains_percent": [1.4, -2.6], "area_angstrom2": 68.5, "formula": "Al32Ga32N73Nb52", "electron_barrier_eV": 1.76, "hole_barrier_eV": 2.42, "interface_energy_J_per_m2": -0.42, "rough_electron_barrier_at_the_opposite_face_eV": 1.91, "k_mesh": [6, 2, 1], "largest_force_eV_per_angstrom": 0.119, "relaxation_settled": true, "thickest_mixed_layer_angstrom": 1.3, "contact_atoms": 52, "contact_atoms_over_3.6_angstrom_from_the_semiconductors": 22, "structure_from_the_learned_potential": {"lattice_angstrom": [[4.718, 2.724, 0.0], [-6.291, 10.896, 0.0], [2.118, -0.556, 35.464]], "species": ["Nb", "Nb", "Nb", "Nb", "Nb", "Nb", "Nb", "Nb", "Nb", "N", "Nb", "Nb", "Nb", "Nb", "Nb", "Nb", "Nb", "Nb", "N", "N", "N", "N", "N", "N", "Ga", "Ga", "N", "Ga", "Ga", "Ga", "Ga", "Ga", "Ga", "N", "N", "N", "N", "N", "N", "N", "Al", "Al", "Al", "Al", "Al", "Al", "Al", "Al", "N", "N", "N", "N", "N", "N", "N", "N", "Ga", "Ga", "Ga", "Ga", "Ga", "Ga", "Ga", "Ga", "N", "N", "N", "N", "N", "N", "N", "N", "Al", "Al", "Al", "Al", "Al", "Al", "Al", "Al", "N", "N", "N", "N", "N", "N", "N", "N", "Ga", "Ga", "Ga", "Ga", "Ga", "Ga", "Ga", "Ga", "N", "N", "N", "N", "N", "N", "N", "N", "Al", "Al", "Al", "Al", "Al", "Al", "Al", "Al", "N", "N", "N", "N", "N", "N", "N", "N", "Ga", "Ga", "Ga", "Ga", "Ga", "Ga", "Ga", "Ga", "N", "N", "N", "N", "N", "N", "N", "N", "Al", "Al", "Al", "Al", "Al", "Al", "Al", "Al", "N", "N", "N", "N", "N", "N", "N", "N", "Nb", "Nb", "Nb", "Nb", "Nb", "Nb", "Nb", "Nb", "N", "N", "Nb", "Nb", "Nb", "Nb", "Nb", "Nb", "Nb", "Nb", "Nb", "Nb", "Nb", "Nb", "Nb", "Nb", "Nb", "Nb", "Nb", "Nb", "Nb", "Nb", "Nb", "Nb", "Nb", "Nb", "Nb", "Nb", "Nb"], "cartesian_positions_angstrom": [[0.825, 3.713, -13.348], [2.103, 6.04, -13.367], [-3.068, 7.732, -13.269], [-1.244, 5.671, -13.28], [2.935, 1.691, -13.193], [-0.454, 1.364, -13.217], [0.137, 8.103, -13.195], [-4.715, 10.135, -13.07], [-1.59, 10.389, -12.989], [-3.103, 9.292, -11.82], [1.568, 2.58, -10.874], [-3.043, 5.512, -10.857], [-1.504, 8.212, -10.784], [0.127, 5.485, -10.843], [-1.494, 2.672, -10.857], [-1.638, 13.406, -10.752], [-4.624, 8.165, -10.676], [-3.217, 10.817, -10.415], [3.068, 3.62, -9.872], [0.006, 3.669, -9.886], [1.662, 6.411, -9.857], [-1.462, 6.386, -9.831], [1.405, 0.88, -9.777], [0.076, 9.062, -9.788], [-1.554, 11.802, -8.116], [-3.135, 9.051, -8.088], [-3.14, 10.888, -7.365], [3.127, 3.625, -7.91], [-0.003, 3.641, -7.915], [1.591, 6.367, -7.897], [-1.552, 6.363, -7.88], [0.014, 9.076, -7.85], [1.525, 0.914, -7.832], [-4.714, 8.192, -7.314], [-1.607, 13.583, -7.28], [-1.564, 2.719, -7.267], [-1.582, 8.183, -7.273], [1.557, 2.734, -7.254], [0.019, 5.451, -7.261], [-3.123, 5.45, -7.247], [-0.0, 10.913, -5.399], [-3.133, 10.885, -5.419], [1.58, 8.176, -5.351], [-1.583, 8.184, -5.371], [3.152, 5.444, -5.364], [0.008, 5.451, -5.36], [-0.01, -0.024, -5.379], [1.571, 2.724, -5.357], [-1.58, 11.79, -4.822], [-4.716, 11.789, -4.841], [-0.001, 9.09, -4.826], [-3.152, 9.086, -4.822], [1.58, 6.356, -4.808], [-1.566, 6.364, -4.811], [3.147, 3.627, -4.811], [0.0, 3.633, -4.807], [-1.573, 11.804, -2.846], [-4.718, 11.804, -2.846], [0.0, 9.08, -2.846], [-3.145, 9.08, -2.846], [1.573, 6.356, -2.846], [-1.573, 6.356, -2.846], [3.145, 3.632, -2.846], [0.0, 3.632, -2.846], [0.0, 10.896, -2.178], [-3.145, 10.896, -2.178], [1.573, 8.172, -2.178], [-1.573, 8.172, -2.178], [3.145, 5.448, -2.178], [0.0, 5.448, -2.178], [0.0, 0.0, -2.178], [1.573, 2.724, -2.178], [0.0, 10.896, -0.286], [-3.145, 10.896, -0.286], [1.573, 8.172, -0.286], [-1.573, 8.172, -0.286], [3.145, 5.448, -0.286], [0.0, 5.448, -0.286], [0.0, 0.0, -0.286], [1.573, 2.724, -0.286], [-1.573, 11.804, 0.286], [-4.718, 11.804, 0.286], [0.0, 9.08, 0.286], [-3.145, 9.08, 0.286], [1.573, 6.356, 0.286], [-1.573, 6.356, 0.286], [3.145, 3.632, 0.286], [0.0, 3.632, 0.286], [-1.573, 11.804, 2.252], [-4.718, 11.804, 2.252], [0.0, 9.08, 2.252], [-3.145, 9.08, 2.252], [1.573, 6.356, 2.252], [-1.573, 6.356, 2.252], [3.145, 3.632, 2.252], [0.0, 3.632, 2.252], [0.0, 10.896, 2.919], [-3.145, 10.896, 2.919], [1.573, 8.172, 2.919], [-1.573, 8.172, 2.919], [3.145, 5.448, 2.919], [0.0, 5.448, 2.919], [0.0, 0.0, 2.919], [1.573, 2.724, 2.919], [0.007, 10.893, 4.805], [-3.142, 10.896, 4.8], [1.575, 8.171, 4.81], [-1.565, 8.169, 4.806], [3.14, 5.452, 4.807], [-0.001, 5.451, 4.809], [-0.0, 0.002, 4.798], [1.569, 2.726, 4.8], [-1.568, 11.804, 5.376], [-4.718, 11.805, 5.379], [0.005, 9.076, 5.404], [-3.136, 9.078, 5.386], [1.566, 6.357, 5.414], [-1.574, 6.354, 5.41], [3.141, 3.633, 5.383], [-0.006, 3.635, 5.394], [-1.563, 11.81, 7.316], [1.57, 0.911, 7.321], [3.132, 3.633, 7.326], [-0.015, 3.635, 7.342], [-3.121, 9.079, 7.331], [-1.575, 6.353, 7.366], [0.016, 9.076, 7.36], [1.558, 6.359, 7.376], [-3.139, 10.904, 7.987], [-4.704, 8.185, 7.996], [4.71, 2.731, 7.993], [1.558, 2.725, 8.011], [3.137, 5.44, 8.027], [-1.558, 8.169, 8.052], [-0.015, 5.437, 8.069], [-3.137, 5.448, 8.082], [-3.128, 10.917, 9.852], [-4.682, 8.213, 9.859], [4.699, 2.732, 9.861], [1.542, 2.703, 9.879], [3.118, 5.414, 9.894], [-1.53, 8.199, 9.935], [-0.034, 5.424, 9.95], [-3.134, 5.46, 9.976], [-1.556, 11.824, 10.425], [-4.722, 11.78, 10.428], [-3.112, 9.124, 10.463], [3.11, 3.589, 10.472], [1.562, 6.321, 10.502], [0.031, 9.158, 10.497], [-0.026, 3.583, 10.542], [-1.558, 6.373, 10.617], [-1.566, 11.899, 12.489], [-4.747, 11.68, 12.503], [-2.97, 9.298, 12.538], [1.625, 6.058, 12.586], [3.04, 3.343, 12.576], [-0.126, 3.062, 12.595], [0.063, 9.574, 12.601], [-1.484, 6.86, 12.712], [0.392, 7.623, 12.891], [1.286, 4.321, 13.607], [-0.556, 5.048, 14.83], [0.72, 7.599, 14.954], [-4.581, 9.309, 15.035], [-3.092, 11.704, 15.05], [-0.074, 0.49, 15.036], [2.712, 5.343, 15.077], [-1.31, 9.63, 15.124], [-2.696, 7.247, 15.18], [1.367, 2.83, 15.163], [-2.809, 9.448, 17.51], [0.495, 9.749, 17.512], [-0.902, 7.328, 17.476], [-4.711, 11.554, 17.463], [-1.397, 11.863, 17.499], [-0.358, 2.827, 17.437], [2.988, 3.102, 17.453], [-2.28, 4.93, 17.398], [1.012, 5.26, 17.394], [-4.39, 9.323, 19.941], [-1.098, 9.622, 19.973], [-2.559, 7.203, 19.903], [-0.053, 0.521, 19.788], [-3.002, 11.731, 19.88], [2.654, 5.366, 19.777], [1.296, 2.934, 19.76], [0.74, 7.497, 19.864], [-0.675, 5.075, 19.811]]}, "structure_relaxed_in_r2scan": {"lattice_angstrom": [[4.718, 2.724, 0.0], [-6.291, 10.896, 0.0], [2.133, -0.56, 35.406]], "species": ["Nb", "Nb", "Nb", "Nb", "Nb", "Nb", "Nb", "Nb", "Nb", "N", "Nb", "Nb", "Nb", "Nb", "Nb", "Nb", "Nb", "Nb", "N", "N", "N", "N", "N", "N", "Ga", "Ga", "N", "Ga", "Ga", "Ga", "Ga", "Ga", "Ga", "N", "N", "N", "N", "N", "N", "N", "Al", "Al", "Al", "Al", "Al", "Al", "Al", "Al", "N", "N", "N", "N", "N", "N", "N", "N", "Ga", "Ga", "Ga", "Ga", "Ga", "Ga", "Ga", "Ga", "N", "N", "N", "N", "N", "N", "N", "N", "Al", "Al", "Al", "Al", "Al", "Al", "Al", "Al", "N", "N", "N", "N", "N", "N", "N", "N", "Ga", "Ga", "Ga", "Ga", "Ga", "Ga", "Ga", "Ga", "N", "N", "N", "N", "N", "N", "N", "N", "Al", "Al", "Al", "Al", "Al", "Al", "Al", "Al", "N", "N", "N", "N", "N", "N", "N", "N", "Ga", "Ga", "Ga", "Ga", "Ga", "Ga", "Ga", "Ga", "N", "N", "N", "N", "N", "N", "N", "N", "Al", "Al", "Al", "Al", "Al", "Al", "Al", "Al", "N", "N", "N", "N", "N", "N", "N", "N", "Nb", "Nb", "Nb", "Nb", "Nb", "Nb", "Nb", "Nb", "N", "N", "Nb", "Nb", "Nb", "Nb", "Nb", "Nb", "Nb", "Nb", "Nb", "Nb", "Nb", "Nb", "Nb", "Nb", "Nb", "Nb", "Nb", "Nb", "Nb", "Nb", "Nb", "Nb", "Nb", "Nb", "Nb", "Nb", "Nb"], "cartesian_positions_angstrom": [[0.764, 3.708, -13.326], [2.052, 6.051, -13.363], [-3.083, 7.695, -13.313], [-1.24, 5.675, -13.295], [2.863, 1.664, -13.213], [-0.507, 1.313, -13.221], [0.149, 8.094, -13.235], [-4.755, 10.09, -13.143], [-1.62, 10.325, -13.082], [-3.128, 9.251, -11.888], [1.569, 2.567, -10.85], [-3.043, 5.514, -10.844], [-1.503, 8.202, -10.86], [0.135, 5.468, -10.787], [-1.46, 2.655, -10.91], [-1.653, 13.444, -10.83], [-4.631, 8.128, -10.789], [-3.265, 10.809, -10.559], [3.096, 3.633, -9.864], [0.037, 3.671, -9.857], [1.677, 6.407, -9.854], [-1.445, 6.384, -9.839], [1.429, 0.875, -9.769], [0.053, 9.042, -9.814], [-1.562, 11.785, -8.145], [-3.148, 9.076, -8.124], [-3.131, 10.886, -7.322], [3.138, 3.625, -7.917], [0.003, 3.643, -7.905], [1.594, 6.371, -7.906], [-1.558, 6.375, -7.89], [0.002, 9.084, -7.877], [1.545, 0.903, -7.839], [-4.716, 8.193, -7.307], [-1.6, 13.581, -7.277], [-1.563, 2.723, -7.26], [-1.59, 8.188, -7.274], [1.563, 2.734, -7.246], [0.017, 5.46, -7.253], [-3.127, 5.455, -7.248], [0.001, 10.916, -5.412], [-3.128, 10.885, -5.416], [1.575, 8.18, -5.363], [-1.586, 8.187, -5.385], [3.15, 5.446, -5.369], [0.005, 5.455, -5.365], [-0.007, -0.026, -5.389], [1.573, 2.723, -5.362], [-1.574, 11.794, -4.802], [-4.716, 11.792, -4.82], [-0.002, 9.091, -4.812], [-3.15, 9.085, -4.803], [1.579, 6.359, -4.796], [-1.569, 6.365, -4.799], [3.149, 3.629, -4.799], [0.001, 3.636, -4.796], [-1.573, 11.804, -2.846], [-4.718, 11.804, -2.846], [0.0, 9.08, -2.846], [-3.145, 9.08, -2.846], [1.573, 6.356, -2.846], [-1.573, 6.356, -2.846], [3.145, 3.632, -2.846], [0.0, 3.632, -2.846], [0.0, 10.896, -2.178], [-3.145, 10.896, -2.178], [1.573, 8.172, -2.178], [-1.573, 8.172, -2.178], [3.145, 5.448, -2.178], [0.0, 5.448, -2.178], [0.0, 0.0, -2.178], [1.573, 2.724, -2.178], [0.0, 10.896, -0.286], [-3.145, 10.896, -0.286], [1.573, 8.172, -0.286], [-1.573, 8.172, -0.286], [3.145, 5.448, -0.286], [0.0, 5.448, -0.286], [0.0, 0.0, -0.286], [1.573, 2.724, -0.286], [-1.573, 11.804, 0.286], [-4.718, 11.804, 0.286], [0.0, 9.08, 0.286], [-3.145, 9.08, 0.286], [1.573, 6.356, 0.286], [-1.573, 6.356, 0.286], [3.145, 3.632, 0.286], [0.0, 3.632, 0.286], [-1.573, 11.804, 2.252], [-4.718, 11.804, 2.252], [0.0, 9.08, 2.252], [-3.145, 9.08, 2.252], [1.573, 6.356, 2.252], [-1.573, 6.356, 2.252], [3.145, 3.632, 2.252], [0.0, 3.632, 2.252], [0.0, 10.896, 2.919], [-3.145, 10.896, 2.919], [1.573, 8.172, 2.919], [-1.573, 8.172, 2.919], [3.145, 5.448, 2.919], [0.0, 5.448, 2.919], [0.0, 0.0, 2.919], [1.573, 2.724, 2.919], [0.007, 10.897, 4.814], [-3.142, 10.899, 4.81], [1.574, 8.172, 4.82], [-1.566, 8.172, 4.816], [3.138, 5.453, 4.817], [-0.002, 5.452, 4.818], [-0.002, 0.005, 4.808], [1.568, 2.729, 4.81], [-1.567, 11.809, 5.371], [-4.718, 11.809, 5.373], [0.006, 9.081, 5.396], [-3.135, 9.082, 5.38], [1.566, 6.359, 5.407], [-1.573, 6.358, 5.402], [3.14, 3.636, 5.378], [-0.006, 3.637, 5.389], [-1.559, 11.817, 7.326], [1.568, 0.917, 7.33], [3.13, 3.638, 7.338], [-0.018, 3.637, 7.353], [-3.118, 9.084, 7.34], [-1.573, 6.358, 7.373], [0.019, 9.085, 7.367], [1.559, 6.362, 7.385], [-3.137, 10.91, 7.967], [-4.701, 8.194, 7.982], [4.709, 2.737, 7.978], [1.556, 2.73, 7.997], [3.136, 5.444, 8.017], [-1.552, 8.175, 8.035], [-0.014, 5.441, 8.055], [-3.136, 5.452, 8.057], [-3.127, 10.93, 9.847], [-4.676, 8.215, 9.873], [4.691, 2.742, 9.868], [1.536, 2.706, 9.891], [3.11, 5.413, 9.915], [-1.512, 8.212, 9.94], [-0.036, 5.414, 9.96], [-3.139, 5.464, 9.976], [-1.555, 11.832, 10.398], [-4.723, 11.782, 10.402], [-3.101, 9.137, 10.434], [3.101, 3.592, 10.452], [1.558, 6.33, 10.479], [0.046, 9.169, 10.476], [-0.033, 3.576, 10.533], [-1.564, 6.379, 10.592], [-1.54, 11.883, 12.462], [-4.778, 11.636, 12.477], [-2.954, 9.327, 12.489], [1.592, 6.012, 12.585], [3.074, 3.288, 12.581], [-0.112, 2.968, 12.6], [0.103, 9.603, 12.645], [-1.395, 6.888, 12.68], [0.46, 7.645, 12.832], [1.296, 4.272, 13.586], [-0.518, 5.039, 14.745], [0.788, 7.604, 14.936], [-4.572, 9.312, 15.01], [-3.116, 11.667, 15.012], [-0.108, 0.44, 15.016], [2.703, 5.314, 15.032], [-1.304, 9.644, 15.061], [-2.694, 7.284, 15.128], [1.37, 2.774, 15.123], [-2.818, 9.438, 17.46], [0.476, 9.725, 17.439], [-0.893, 7.316, 17.416], [-4.767, 11.522, 17.409], [-1.428, 11.852, 17.444], [-0.378, 2.798, 17.378], [2.937, 3.062, 17.415], [-2.26, 4.923, 17.348], [1.014, 5.249, 17.343], [-4.433, 9.324, 19.86], [-1.107, 9.622, 19.861], [-2.565, 7.181, 19.795], [-0.118, 0.507, 19.73], [-3.036, 11.716, 19.781], [2.624, 5.324, 19.722], [1.234, 2.896, 19.69], [0.747, 7.468, 19.778], [-0.672, 5.063, 19.745]]}}, {"contact_face": "(110)", "contact_strains_percent": [-2.8, -4.8], "area_angstrom2": 42.8, "formula": "Al20Ga20N47Nb34", "electron_barrier_eV": 1.6, "hole_barrier_eV": 2.58, "interface_energy_J_per_m2": -0.48, "rough_electron_barrier_at_the_opposite_face_eV": 1.73, "k_mesh": [6, 4, 1], "largest_force_eV_per_angstrom": 0.115, "relaxation_settled": true, "thickest_mixed_layer_angstrom": 1.4, "contact_atoms": 34, "contact_atoms_over_3.6_angstrom_from_the_semiconductors": 16, "structure_from_the_learned_potential": {"lattice_angstrom": [[4.718, 2.724, 0.0], [-6.291, 5.448, 0.0], [-1.02, 3.147, 36.153]], "species": ["Nb", "Nb", "Nb", "Nb", "Nb", "Nb", "N", "Nb", "Nb", "Nb", "Nb", "Nb", "N", "N", "N", "N", "N", "Ga", "Ga", "Ga", "Ga", "Ga", "N", "N", "N", "N", "N", "Al", "Al", "Al", "Al", "Al", "N", "N", "N", "N", "N", "Ga", "Ga", "Ga", "Ga", "Ga", "N", "N", "N", "N", "N", "Al", "Al", "Al", "Al", "Al", "N", "N", "N", "N", "N", "Ga", "Ga", "Ga", "Ga", "Ga", "N", "N", "N", "N", "N", "Al", "Al", "Al", "Al", "Al", "N", "N", "N", "N", "N", "Ga", "Ga", "Ga", "Ga", "Ga", "N", "N", "N", "N", "N", "Al", "Al", "Al", "Al", "Al", "N", "N", "N", "N", "N", "Nb", "Nb", "Nb", "Nb", "Nb", "N", "Nb", "Nb", "Nb", "Nb", "Nb", "Nb", "Nb", "Nb", "Nb", "Nb", "Nb", "Nb", "Nb", "Nb", "Nb", "Nb", "Nb", "Nb"], "cartesian_positions_angstrom": [[0.074, 0.927, -13.61], [0.014, 3.919, -13.554], [-2.328, 2.497, -13.536], [2.487, 2.128, -13.577], [-1.916, 5.699, -13.505], [-4.33, 4.412, -13.442], [3.117, 3.647, -12.214], [-1.654, 8.136, -10.991], [0.029, 5.465, -10.917], [1.59, 2.786, -10.945], [-3.21, 5.498, -10.897], [-1.516, 2.63, -10.87], [-3.095, 3.637, -9.937], [1.518, 0.912, -9.941], [-1.568, 6.317, -9.912], [0.004, 3.66, -9.879], [3.152, 3.613, -9.758], [-1.569, 6.355, -7.944], [1.56, 0.911, -7.955], [-3.134, 3.631, -7.944], [0.004, 3.633, -7.924], [3.147, 3.625, -7.858], [-3.151, 5.452, -7.309], [0.009, 5.455, -7.296], [-1.572, 2.737, -7.267], [-6.275, 5.435, -7.273], [1.559, 2.71, -7.268], [-3.146, 5.448, -5.39], [-1.573, 2.731, -5.369], [0.002, 5.45, -5.384], [0.008, -0.005, -5.372], [1.569, 2.717, -5.368], [-4.715, 6.351, -4.813], [-3.149, 3.635, -4.818], [-1.574, 6.35, -4.82], [3.146, 3.631, -4.821], [0.001, 3.634, -4.814], [-4.718, 6.356, -2.846], [-3.145, 3.632, -2.846], [-1.573, 6.356, -2.846], [3.145, 3.632, -2.846], [0.0, 3.632, -2.846], [-3.145, 5.448, -2.178], [-1.573, 2.724, -2.178], [0.0, 5.448, -2.178], [0.0, 0.0, -2.178], [1.573, 2.724, -2.178], [-3.145, 5.448, -0.286], [-1.573, 2.724, -0.286], [0.0, 5.448, -0.286], [0.0, 0.0, -0.286], [1.573, 2.724, -0.286], [-4.718, 6.356, 0.286], [-3.145, 3.632, 0.286], [-1.573, 6.356, 0.286], [3.145, 3.632, 0.286], [0.0, 3.632, 0.286], [-4.718, 6.356, 2.252], [-3.145, 3.632, 2.252], [-1.573, 6.356, 2.252], [3.145, 3.632, 2.252], [0.0, 3.632, 2.252], [-3.145, 5.448, 2.919], [-1.573, 2.724, 2.919], [0.0, 5.448, 2.919], [0.0, 0.0, 2.919], [1.573, 2.724, 2.919], [-3.145, 5.45, 4.803], [-1.571, 2.725, 4.805], [-0.0, 5.449, 4.805], [0.003, -0.0, 4.804], [1.574, 2.723, 4.805], [-4.717, 6.354, 5.401], [-3.146, 3.634, 5.39], [-1.576, 6.356, 5.397], [3.147, 3.629, 5.39], [0.002, 3.633, 5.394], [-3.149, 3.64, 7.335], [3.148, 3.627, 7.336], [-1.578, 6.361, 7.345], [0.001, 3.632, 7.342], [-4.711, 6.354, 7.353], [-1.582, 2.721, 8.005], [1.575, 2.725, 8.031], [-0.003, 5.455, 8.019], [0.003, 0.004, 8.04], [-3.139, 5.446, 8.053], [-1.6, 2.707, 9.867], [-0.009, 5.465, 9.886], [1.58, 2.742, 9.904], [0.01, 0.016, 9.917], [-3.125, 5.435, 9.937], [-0.033, 3.627, 10.425], [3.152, 3.638, 10.496], [1.596, 0.923, 10.514], [-3.146, 3.614, 10.514], [-1.566, 6.375, 10.526], [-0.303, 3.769, 12.466], [1.687, 1.064, 12.589], [-3.342, 3.105, 12.591], [3.262, 3.606, 12.624], [-1.377, 6.61, 12.619], [0.12, 1.99, 13.614], [1.126, 3.583, 14.988], [-3.369, 4.354, 15.012], [-0.864, 5.498, 15.176], [0.69, 0.526, 15.179], [-3.097, 7.28, 15.205], [-1.377, 2.408, 15.166], [3.31, 3.468, 17.611], [-0.891, 7.073, 17.649], [1.238, 5.288, 17.578], [0.958, 2.106, 17.632], [-3.252, 5.691, 17.603], [-1.112, 3.92, 17.594], [3.18, 1.862, 20.104], [-0.99, 5.496, 20.092], [1.12, 3.647, 20.102], [0.811, 0.515, 20.138], [-3.358, 4.15, 20.106], [-1.265, 2.321, 20.1]]}, "structure_relaxed_in_r2scan": {"lattice_angstrom": [[4.718, 2.724, 0.0], [-6.291, 5.448, 0.0], [-1.104, 3.206, 36.032]], "species": ["Nb", "Nb", "Nb", "Nb", "Nb", "Nb", "N", "Nb", "Nb", "Nb", "Nb", "Nb", "N", "N", "N", "N", "N", "Ga", "Ga", "Ga", "Ga", "Ga", "N", "N", "N", "N", "N", "Al", "Al", "Al", "Al", "Al", "N", "N", "N", "N", "N", "Ga", "Ga", "Ga", "Ga", "Ga", "N", "N", "N", "N", "N", "Al", "Al", "Al", "Al", "Al", "N", "N", "N", "N", "N", "Ga", "Ga", "Ga", "Ga", "Ga", "N", "N", "N", "N", "N", "Al", "Al", "Al", "Al", "Al", "N", "N", "N", "N", "N", "Ga", "Ga", "Ga", "Ga", "Ga", "N", "N", "N", "N", "N", "Al", "Al", "Al", "Al", "Al", "N", "N", "N", "N", "N", "Nb", "Nb", "Nb", "Nb", "Nb", "N", "Nb", "Nb", "Nb", "Nb", "Nb", "Nb", "Nb", "Nb", "Nb", "Nb", "Nb", "Nb", "Nb", "Nb", "Nb", "Nb", "Nb", "Nb"], "cartesian_positions_angstrom": [[-0.003, 0.762, -13.697], [0.081, 3.83, -13.524], [-2.301, 2.43, -13.596], [2.408, 2.013, -13.522], [-1.881, 5.624, -13.447], [-4.306, 4.329, -13.448], [3.15, 3.625, -12.241], [-1.612, 8.119, -11.037], [0.02, 5.464, -10.903], [1.644, 2.812, -10.931], [-3.226, 5.496, -10.878], [-1.483, 2.691, -10.95], [-3.064, 3.62, -9.95], [1.495, 0.944, -9.947], [-1.593, 6.321, -9.908], [0.003, 3.662, -9.854], [3.16, 3.672, -9.781], [-1.575, 6.363, -7.945], [1.55, 0.925, -7.962], [-3.132, 3.632, -7.958], [-0.002, 3.636, -7.922], [3.141, 3.644, -7.889], [-3.159, 5.456, -7.309], [0.006, 5.464, -7.288], [-1.578, 2.744, -7.252], [-6.285, 5.446, -7.273], [1.563, 2.72, -7.26], [-3.151, 5.452, -5.397], [-1.576, 2.735, -5.369], [0.001, 5.456, -5.387], [0.002, 0.001, -5.38], [1.568, 2.723, -5.373], [-4.718, 6.356, -4.806], [-3.15, 3.641, -4.808], [-1.577, 6.356, -4.815], [3.145, 3.636, -4.808], [0.0, 3.64, -4.805], [-4.718, 6.356, -2.846], [-3.145, 3.632, -2.846], [-1.573, 6.356, -2.846], [3.145, 3.632, -2.846], [0.0, 3.632, -2.846], [-3.145, 5.448, -2.178], [-1.573, 2.724, -2.178], [0.0, 5.448, -2.178], [0.0, 0.0, -2.178], [1.573, 2.724, -2.178], [-3.145, 5.448, -0.286], [-1.573, 2.724, -0.286], [0.0, 5.448, -0.286], [0.0, 0.0, -0.286], [1.573, 2.724, -0.286], [-4.718, 6.356, 0.286], [-3.145, 3.632, 0.286], [-1.573, 6.356, 0.286], [3.145, 3.632, 0.286], [0.0, 3.632, 0.286], [-4.718, 6.356, 2.252], [-3.145, 3.632, 2.252], [-1.573, 6.356, 2.252], [3.145, 3.632, 2.252], [0.0, 3.632, 2.252], [-3.145, 5.448, 2.919], [-1.573, 2.724, 2.919], [0.0, 5.448, 2.919], [0.0, 0.0, 2.919], [1.573, 2.724, 2.919], [-3.143, 5.45, 4.808], [-1.568, 2.725, 4.813], [0.001, 5.449, 4.812], [0.006, -0.0, 4.811], [1.576, 2.723, 4.813], [-4.712, 6.354, 5.395], [-3.143, 3.636, 5.382], [-1.573, 6.357, 5.391], [3.152, 3.63, 5.384], [0.005, 3.634, 5.39], [-3.144, 3.642, 7.336], [3.158, 3.624, 7.342], [-1.573, 6.361, 7.351], [0.009, 3.635, 7.354], [-4.701, 6.35, 7.359], [-1.578, 2.722, 7.981], [1.585, 2.72, 8.007], [0.004, 5.462, 8.004], [0.015, 0.002, 8.024], [-3.13, 5.443, 8.047], [-1.601, 2.701, 9.859], [-0.004, 5.477, 9.893], [1.598, 2.738, 9.901], [0.025, 0.013, 9.924], [-3.104, 5.423, 9.956], [-0.026, 3.638, 10.349], [3.17, 3.636, 10.446], [1.619, 0.914, 10.494], [-3.137, 3.599, 10.524], [-1.557, 6.374, 10.526], [-0.119, 3.612, 12.374], [1.702, 1.219, 12.552], [-3.315, 3.024, 12.607], [3.235, 3.598, 12.579], [-1.432, 6.68, 12.638], [0.101, 1.986, 13.701], [1.111, 3.571, 14.991], [-3.438, 4.354, 14.911], [-0.855, 5.439, 15.071], [0.646, 0.506, 15.123], [-3.08, 7.235, 15.16], [-1.441, 2.433, 15.12], [3.259, 3.46, 17.595], [-0.935, 7.071, 17.583], [1.181, 5.291, 17.527], [0.921, 2.084, 17.576], [-3.281, 5.697, 17.51], [-1.163, 3.92, 17.509], [3.131, 1.854, 20.02], [-1.04, 5.495, 19.97], [1.054, 3.641, 20.018], [0.763, 0.502, 20.04], [-3.408, 4.131, 19.96], [-1.318, 2.302, 19.983]]}}], "notes_on_the_results": {"notes": ["in cells 1, 2 and 3 the two interfaces together hold much more N than the semiconductor's formula gives, as the search could add and remove atoms; a real contact with less N to draw on could have another barrier", "a negative interface energy may mean that the two crystals gain by reacting, or may come from where a free chemical potential was put in its range. The barrier is that of the arrangements found, and another search could give a different one", "the search could add or remove atoms at the chemical potentials given, as if from a reservoir, and the interface energy includes what that gained; had the two crystals been their only source, with pure elements left over or the alloy's proportions shifted, the same cells would give 0.23 J/m², or less if those elements reacted in turn"]}, "run_times": ["structure search with the learned potential PET-MAD, 5 runs (71 to 189 atoms): 368 to 945 s each on 16 vCPUs (AMD EPYC).", "r²SCAN relaxation in our DFT code, 3 runs (121 to 189 atoms): 184 to 489 s each on 16 vCPUs (AMD EPYC).", "r²SCAN single point in our DFT code (167 atoms): 500 s on 16 vCPUs (AMD EPYC).", "r²SCAN single point in our DFT code, 2 runs (121 to 189 atoms): 152 to 155 s each on 16 vCPUs (AMD EPYC, Intel Xeon)."]}